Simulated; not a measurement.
{"formula": "Rb4ScU3S8", "space_group": "R-3m", "property": "Bader charges", "method": {"name": "r²SCAN+rVV10, with Bader's analysis of the density", "program": "our DFT code", "known_error": "In our tests on over 100 crystals, our DFT code's and VASP's mean charges of an element differed by 0.01 e in the median, and by about 0.3 e at most, in perchlorates, where our DFT code's match a calculation with all the electrons."}, "notes": ["A Bader charge is not an oxidation state: in a salt it's usually smaller, and in an alloy it also counts how the atoms share the space.", "Our own script averages the atoms' charges, and gives any maximum of the density on a bond between two like atoms of a non-metal or metalloid to those atoms.", "Electrons between the atoms, as in an electride, count as an atom's unless the density has a maximum there.", "The values leave out spin–orbit coupling.", "The remaining notes are on the crystal's structure and ground state.", "A partly filled 5f shell has several states in r²SCAN, and a calculation can end in one that is up to 0.1 eV per atom above the lowest, with another gap and another ranking of the magnetic orders.", "The ground state's moments on uranium are the spins alone, without the orbital moments that spin–orbit coupling brings. The real moments on uranium, and their order, may be quite different, or they may vanish.", "r²SCAN puts the filled 5f levels of uranium too high and the empty ones too low, which can close a gap.", "r²SCAN+rVV10 can give a metal moments that are too large, or that the real one lacks, and can choose the wrong order."], "caution": "The crystal's structure or ground state is in some doubt; see the notes after the results.", "values": {"mean_charges_e": {"Rb": 0.79, "Sc": 1.85, "U": 1.92, "S": -1.34}, "mean_basin_volumes_Å3": {"Rb": 27.1, "Sc": 11.0, "U": 21.4, "S": 31.2}}, "structure": {"cell": {"a": 8.1, "c": 22.871}, "sites": [["Rb", "3a", 0, 0, 0], ["Rb", "9e", 0.5, 0, 0], ["Sc", "3b", 0, 0, 0.5], ["U", "9d", 0.5, 0, 0.5], ["S", "6c", 0, 0, 0.2336], ["S", "18h", 0.1596, 0.8404, 0.5642]], "relaxed_in": "r²SCAN+rVV10", "starting_structure": "a calculated one from the Alexandria database"}, "ground_state": {"method": "r²SCAN+rVV10", "program": "our DFT code", "energy_above_hull_meV_per_atom": 11, "magnetic_order": "antiferromagnetic", "kind_of_order_is_decided_in_this_method": false}, "notes_on_the_results": {"notes": ["The remaining notes are on the crystal's structure and ground state.", "The magnetic order is undecided, since the lowest states are too close to rank with confidence.", "The ground state's bands, in r²SCAN+rVV10, touch or overlap only slightly, and that functional can close a real gap."]}, "run_times": {"this_property": ["Our DFT code, r²SCAN+rVV10 single point with Bader charges (32 atoms, 256 k-points, spin-polarised): 13 min on 16 vCPUs (Intel Xeon)."]}}